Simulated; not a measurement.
{"formula": "SrIr2", "space_group": "Fd-3m", "property": "electric field gradients and quadrupole couplings", "method": {"name": "r²SCAN", "program": "dft", "known_error": "These runs use the DFT code's usual PAW data, as the ground state did."}, "notes": ["The gradients are for atoms at rest. Vzz is the tensor's principal value of largest size. A coupling is the size of eQVzz/h, for the isotope's tabulated quadrupole moment Q (Stone, IAEA, INDC(NDS)-0833, 2021).", "Spin–orbit coupling is left out, which can move the gradients at and beside Ir. In our tests it moved some heavy elements' by next to nothing, and Bi's in Bi₂Se₃ by over half.", "The gradients are those of the magnetic state, whose order, uneven filling of the orbitals or slight distortion can give a site a gradient or an asymmetry that the structure's symmetry forbids. Where it makes a site's atoms differ, the largest is given. An NQR line leaves out the hyperfine field of that order, which would split it."], "caution": "The crystal's structure or ground state is in some doubt; see the notes after the results.", "values": {"sites": {"Sr": {"Vzz_1e21_V_per_m2": 0.0}, "Ir": {"Vzz_1e21_V_per_m2": -18.3, "asymmetry": 0.0, "Vzz_axis": "along ⟨111⟩", "isotope": "191Ir", "quadrupole_coupling_size_MHz": 360, "highest_NQR_line_MHz": 180}}}, "structure": {"origin_choice": 2, "cell": {"a": 7.7}, "sites": [["Sr", "8a", 0.125, 0.125, 0.125], ["Ir", "16d", 0.5, 0.5, 0.5]], "relaxed_in": "r²SCAN", "starting_structure": "a calculated one from the Materials Project"}, "ground_state": {"method": "r²SCAN", "program": "dft", "energy_above_hull_meV_per_atom": null, "magnetic_order": "ferromagnetic"}, "notes_on_the_results": {"notes": ["Among the atoms of Ir, Vzz lies along 4 different directions.", "By Löwdin's projections in the DFT code, Ir's d orbitals hold 7.96 electrons, and dxy + dx²−y² − (dxz + dyz)/2 − dz² is +0.36, with z along the axis of Vzz. These counts move charge from anions to cations, so they compare only between sites with like neighbours, and to about 0.03 electron. A positive imbalance makes Vzz more positive, but uneven p orbitals, which aren't counted, often outweigh it.", "The gradient at Ir is less sure than the known error says.", "The remaining notes are on the crystal's structure and ground state.", "Learned potentials relaxed some other structures of this formula and put them higher, and DFT didn't calculate them, so one may still be lower.", "DFT often gives a metal weak moments that the real one lacks, so this one's may not be real.", "Spin–orbit coupling takes the ground state's density of states at the Fermi level from 0.63 to 0.91 per eV per atom. So large a change may come from a sharp peak, and is then unreliable.", "Spin–orbit coupling takes the ground state's largest spin moment from 0.26 to 0.15 μB."]}, "run_times": {"this_property": ["r²SCAN single point with electric field gradients (6 atoms, 15×15×15 k-mesh, spin-polarised): 96 s on 4 vCPUs (Intel Xeon).", "r²SCAN single point with electric field gradients on a coarser k-mesh as a check (6 atoms, 12×12×12 k-mesh, spin-polarised): 88 s on 4 vCPUs (Intel Xeon).", "r²SCAN single point (6 atoms, 9×9×9 k-mesh, spin-polarised): 27 s on 4 vCPUs (Intel Xeon).", "Together these used 14 vCPU-minutes."]}}